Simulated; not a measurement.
{"formula": "Ga4AsP3", "space_group": "P-43m", "property": "orbital make-up of the electronic states", "method": {"name": "r²SCAN, with Löwdin's projections of the states", "program": "our DFT code", "known_error": "In our tests on 61 crystals, our DFT code and VASP agreed within 0.05 eV on a centre and 1 point on a share nine times in ten, but another choice of orbitals often changes a share by 10 to 60% of itself, and typically moves a centre by 0.1 eV, or by 0.3 for an early metal's d and 0.7 for a metal's p."}, "notes": ["Our DFT code projects the states on free atoms' orbitals, made orthogonal by Löwdin's method, and our own script averages over energy, so counts and shares are approximate.", "A shell's centre is the mean energy of the middle 80% of its filled states, over all its element's atoms, and its marks are the means around their 10% and 90% points. Its count includes its share of the bonds, so a formally empty shell has one too.", "Energies are from the valence-band top, and states are counted down to −17 eV. A shell may have gaps between its marks, so its centre is a mean and needn't be a level. Weight in a distant band can pull a mark far out, and the centre too.", "The shares of the highest filled and the lowest empty state are means over any states that are degenerate with them. Those within 0.3 eV can differ, since a flatter band nearby can outweigh that state.", "The rest of the states lies in shells that aren't named, such as most elements' outer s, or in no orbital, as between the atoms.", "The remaining notes are on the crystal's structure and ground state.", "The gap in r²SCAN is typically 20 to 30% too narrow, by our tests."], "values": {"filled_shells": {"Ga 4s": {"electrons_per_atom": 1.0, "centre_eV": -7.16, "lower_mark_eV": -11.8, "upper_mark_eV": -3.6}, "Ga 4p": {"electrons_per_atom": 1.9, "centre_eV": null, "lower_mark_eV": null, "upper_mark_eV": -1.4}, "As 4s": {"electrons_per_atom": 1.4, "centre_eV": -10.9, "lower_mark_eV": -12.8, "upper_mark_eV": -6.5}, "As 4p": {"electrons_per_atom": 3.7, "centre_eV": -2.84, "lower_mark_eV": -6.5, "upper_mark_eV": -0.9}, "P 3p": {"electrons_per_atom": 3.7, "centre_eV": -3.18, "lower_mark_eV": -6.5, "upper_mark_eV": -1.1}}, "shares_within_0.3_eV_of_the_valence_band_top_percent": {"P 3p": 59, "As 4p": 24, "Ga 4p": 14, "the rest": 2}, "shares_within_0.3_eV_of_the_conduction_band_bottom_percent": {"Ga 4p": 52, "As 4s": 10, "Ga 4s": 10, "P 3p": 6, "As 4p": 3, "the rest": 20}, "shares_of_the_highest_filled_state_percent": {"P 3p": 62, "As 4p": 25, "Ga 4p": 11, "the rest": 2}, "shares_of_the_lowest_empty_state_percent": {"Ga 4p": 60, "As 4s": 12, "Ga 4s": 3, "the rest": 25}}, "structure": {"cell": {"a": 5.505}, "sites": [["Ga", "4e", 0.2542, 0.2542, 0.2542], ["As", "1a", 0, 0, 0], ["P", "3c", 0, 0.5, 0.5]], "relaxed_in": "r²SCAN", "starting_structure": "an ordered model of a disordered alloy, made by putting other elements into a structure from the Materials Project or the Crystallography Open Database and relaxing it with the learned potential PET-OMat"}, "ground_state": {"method": "r²SCAN", "program": "our DFT code", "energy_above_hull_meV_per_atom": 6, "magnetic_order": "none"}, "notes_on_the_results": {"notes": ["Part of Ga 4p lies far down, among the s bands, which pull its lower mark down to −11.2 eV, and can pull its centre too, which comes out at −4.65 eV, so neither is given as a value."]}, "run_times": {"this_property": ["Our DFT code, r²SCAN single point with density of states (8 atoms, 5×5×5 k-mesh, 10×10×10 k-mesh for the density of states): 22 s on 4 vCPUs (AMD EPYC)."]}}